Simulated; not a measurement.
{"title": "Ligand's removal by adsorbed hydrogen, on bare W(110): first CpH dissociates at a bond to H; and in this step the two parts join again and leave", "sort": "ligand's removal by adsorbed hydrogen", "process": "Steps of this sort occur in the reducing step of a metal's deposition. These molecules and this surface are one of many combinations that were calculated for comparison, and need not be a working process.", "equation": "C₅H₅* + H* → CpH", "notation": "A star marks what is bound to the surface.", "surface": "bare W(110), carrying the product of CpH → C₅H₅* + H*", "molecules": ["CpH, cyclopentadiene"], "series": [{"series": "on several surfaces: first CpH dissociates at a bond to H; and in this step the two parts join again and leave", "what_changes": "the surface", "here": "bare W(110)"}, {"series": "on bare W(110): first HL dissociates at a bond to H; and in this step the two parts join again and leave", "what_changes": "the ligand L", "here": "Cp"}], "method": {"slab": "The slab was cut from the bulk crystal, with 4 atomic layers. The lowest 2 are held at the bulk's places. The cell has r²SCAN+rVV10's own lattice constants. For this record DFT relaxed all but the 32 held atoms of the slab's 75 (W₆₄C₅H₆), in a periodic cell of 10.95 by 10.95 Å at 109° (1.13 nm²) that is 22.5 Å high.", "dft": "Plane-wave PAW DFT in our DFT code, with a cutoff of 510 eV (around which the plane waves fade out), a 3×3 mesh of k-points centred on Γ, Gaussian smearing of 0.2 eV and a dipole correction. Each gas is one molecule in a box, at the same cutoff. Structures were converged on r²SCAN+rVV10's own forces, to 0.03 eV/Å unless a doubt says otherwise, by our optimiser, in which a learned potential only chooses the next point. Each energy is then a single point with a search for lower electronic states, magnetic ones included. The values in rev-vdW-DF2 and RPBE are such single points on r²SCAN+rVV10's structures, and not those methods' own minima or saddles. RPBE has no dispersion term, so can put a state that dispersion binds, as it does a large adsorbed molecule, far too high.", "search": "Paths were searched with the potential PET-MAD (PET-MAD-S 1.6, learned from r²SCAN without spin), with D3(BJ) added. From 5 choices of reacting atoms it relaxed 193 poses with the bonds half made, tried to climb from 5 of them to saddles, and drove the bonds from 20 other starts, and found 20 paths, repeats included. A second learned potential made 127 further searches for saddles. The path that is given began as the second potential's proposal. 5 of the lowest paths were then tried in DFT. The record gives one that runs downhill from the gas if there is one, and otherwise the lowest, preferring those without side reactions. Each saddle has a negative curvature in DFT, and was followed down on both sides. A lower path, or another reaction altogether, may exist.", "zero_point_terms": "They are harmonic, from the vibrations of 18 atoms at and around the reacting bonds, with all the others held. Each is for r²SCAN+rVV10's own states, and needn't suit a method whose value is between others.", "warnings": "The optimiser's points go through the program's interface for dynamics, which can warn of a trajectory's energy whenever the search jumps to an unrelated structure. A real change of electronic state at a given structure shows against its single point, and is then listed as a doubt."}, "known_errors": ["Too few measurements were found to check this sort of step. Against the barrier to H₂'s desorption from Cu(111), derived from experiments, r²SCAN+rVV10 was 0.10 eV too high (11% of its size). On the same structures the error was 0.01 eV (1%) in rev-vdW-DF2, 0.01 eV (1%) in RPBE.", "In 97 random steps of this kind, searched with one potential, a second search with twice the tries found a path more than 0.1 eV lower, or one with no barrier, in 16, where barriers averaged 0.9 eV. Three slower ones hadn't ended, and neither search can find a mechanism that wasn't among its routes.", "On our structures, mostly of non-metals, VASP's single points repeated 133 of r²SCAN+rVV10's barriers to 0.008 eV on average (1% of their mean size), and 159 reaction energies to 0.012 eV (1%). A finer k-mesh moved such values by under 0.01 eV on average (under 1%), and by 0.17 eV at most.", "Energies are electronic ones, extrapolated to no smearing, with no zero-point, thermal or entropy terms and no spin–orbit coupling. They hold for this slab and coverage, and the slab's size wasn't varied for this case."], "reacting_bonds": {"site_and_mechanism": "from neighbouring sites", "bonds_to_form": ["H72–C66"], "bonds_free_to_break_or_stay": ["H72–W51", "H72–W52", "H72–W56", "C65–W50", "C65–W54", "C66–W53", "C66–W54", "C67–W49", "C67–W53", "C68–W49", "C69–W49", "C69–W50"]}, "outcome": "One saddle was found on the path. The path's largest rise is from the surface before the step to the products apart.", "values": [{"quantity": "barrier", "definition": "The energy of the saddle less that of the surface before the step. The path itself starts 0.24 eV above the latter, and no barrier between those two was calculated.", "eV": {"r²SCAN+rVV10": 0.95, "rev-vdW-DF2": 0.9, "RPBE": 0.91}, "agreement": "The slab's 2 methods with dispersion span 0.05 eV, or 5% of r²SCAN+rVV10's value.", "zero_point_term_to_add_eV": {"r²SCAN+rVV10": -0.05}}, {"quantity": "reverse barrier", "definition": "The energy of the saddle less that of the path's end.", "eV": {"r²SCAN+rVV10": 0.15, "rev-vdW-DF2": 0.15, "RPBE": 0.16}, "agreement": "The slab's 2 methods with dispersion span 0.00 eV, or 0% of r²SCAN+rVV10's value.", "zero_point_term_to_add_eV": {"r²SCAN+rVV10": -0.11}}, {"quantity": "largest rise", "definition": "Each method's own largest rise from one state to a later one, between the reactants and the products, among the states that it calculated. In r²SCAN+rVV10 it's from the surface before the step to the products apart.", "eV": {"r²SCAN+rVV10": 3.69, "rev-vdW-DF2": 3.19, "RPBE": 1.75}, "agreement": "The slab's 2 methods with dispersion span 0.50 eV, or 14% of r²SCAN+rVV10's value.", "zero_point_term_to_add_eV": {"r²SCAN+rVV10": 0.14}}, {"quantity": "reaction energy", "definition": "The energy of the products apart less that of the surface before the step. It's negative where the step releases energy. The surface after was relaxed from this path's end, and may not be in its lowest form.", "eV": {"r²SCAN+rVV10": 3.69, "rev-vdW-DF2": 3.19, "RPBE": 1.75}, "agreement": "The slab's 2 methods with dispersion agree on the sign, and span 0.50 eV, or 14% of r²SCAN+rVV10's value. RPBE, without dispersion, has the same sign as r²SCAN+rVV10.", "zero_point_term_to_add_eV": {"r²SCAN+rVV10": 0.14}}, {"quantity": "reaction energy before anything leaves", "definition": "The energy of the path's end less that of the surface before the step.", "eV": {"r²SCAN+rVV10": 0.8, "rev-vdW-DF2": 0.75, "RPBE": 0.75}, "agreement": "The slab's 2 methods with dispersion agree on the sign, and span 0.05 eV, or 6% of r²SCAN+rVV10's value. RPBE, without dispersion, has the same sign as r²SCAN+rVV10.", "zero_point_term_to_add_eV": {"r²SCAN+rVV10": 0.07}}, {"quantity": "desorption energy of what leaves", "definition": "The energy of the products apart less that of the path's end. It includes the surface's relaxation afterwards, and no barrier to it was searched for.", "eV": {"r²SCAN+rVV10": 2.89, "rev-vdW-DF2": 2.44, "RPBE": 1.0}, "agreement": "The slab's 2 methods with dispersion agree on the sign, and span 0.45 eV, or 16% of r²SCAN+rVV10's value. RPBE, without dispersion, has the same sign as r²SCAN+rVV10.", "zero_point_term_to_add_eV": {"r²SCAN+rVV10": 0.08}}], "rate_constants": {"about": "log₁₀ of rates in s⁻¹ over one saddle at one site, by harmonic transition-state theory. Each takes its method's energies, and r²SCAN+rVV10's quantum vibrations of the atoms that the zero-point terms cover, with those under 50 cm⁻¹ raised to that. The spread is that of the methods with dispersion. It isn't the whole error, since tunnelling, other paths, anharmonic motion and the other atoms' entropy are left out. None is given where a barrier is too low for the theory, or from a molecule that the method binds by under 3kT. They haven't been checked against measurements, and aren't rates of growth or etching.", "tables": [{"of": "From the surface before the step over the saddle. The products lie above this saddle, so the whole step can be far slower.", "rates": [{"celsius": 100, "log10_per_second": {"r²SCAN+rVV10": 0.7, "rev-vdW-DF2": 1.4, "RPBE": 1.3}, "spread_in_decades": 0.7}, {"celsius": 200, "log10_per_second": {"r²SCAN+rVV10": 3.4, "rev-vdW-DF2": 3.9, "RPBE": 3.8}, "spread_in_decades": 0.5}, {"celsius": 300, "log10_per_second": {"r²SCAN+rVV10": 5.1, "rev-vdW-DF2": 5.6, "RPBE": 5.5}, "spread_in_decades": 0.5}, {"celsius": 400, "log10_per_second": {"r²SCAN+rVV10": 6.3, "rev-vdW-DF2": 6.7, "RPBE": 6.6}, "spread_in_decades": 0.4}]}]}, "notes": ["A separate search over sites and conformers found no product of this equation alone that lies more than 0.05 eV below this path's."], "states": {"about": "All of these are r²SCAN+rVV10's, unless a key names another method. An atom's number is its place in the cell, and a bonded neighbour is any atom within about 1.3 times the sum of the covalent radii, which at a saddle can be a mere contact. Energies count from the surface before the step, with any arriving gas far away. An imaginary wavenumber is from DFT's curvature along a direction that the optimiser's model gave, so its size is a lower limit. Stiff vibrations are the harmonic ones above 1300 cm⁻¹, of the atoms around the reacting bonds alone. Where a molecule has no bound empty level, its LUMO is a state of its box. A d band's centre is taken from 10 eV below the Fermi level to 5 eV above. The dipole is the whole cell's, and is positive where its positive end is on top.", "in_order": [{"state": "the surface before the step", "is": "a minimum", "energy_eV": 0.0, "lengths_Å": {"H72–C66": 5.0, "H72–W51": 2.05, "H72–W52": 1.91, "H72–W56": 2.03, "C65–W50": 2.5, "C65–W54": 2.31, "C66–W53": 2.49, "C66–W54": 2.32, "C67–W49": 2.51, "C67–W53": 2.37, "C68–W49": 2.21, "C69–W49": 2.5, "C69–W50": 2.37}, "stiff_vibrations_per_cm": [1328, 1338, 3113, 3122, 3129, 3138, 3213], "bonded_neighbours_Å": {"W49": "C68 2.21, C69 2.50, C67 2.51, 10 W at 2.73 to 3.25", "W50": "C69 2.37, C65 2.50, 10 W at 2.71 to 3.24", "W51": "H72 2.05, 10 W at 2.69 to 3.16", "W52": "H72 1.91, 10 W at 2.63 to 3.24", "W53": "C67 2.37, C66 2.49, 10 W at 2.70 to 3.24", "W54": "C65 2.31, C66 2.32, 10 W at 2.69 to 3.25", "W56": "H72 2.03, 10 W at 2.69 to 3.16", "C65": "H70 1.09, C69 1.49, C66 1.51, W54 2.31, W50 2.50", "C66": "H71 1.08, C67 1.49, C65 1.51, W54 2.32, W53 2.49", "C67": "H73 1.09, C68 1.45, C66 1.49, W53 2.37, W49 2.51", "C68": "H74 1.08, C69 1.45, C67 1.45, W49 2.21", "C69": "H75 1.09, C68 1.45, C65 1.49, W50 2.37, W49 2.50", "H72": "W52 1.91, W56 2.03, W51 2.05"}, "bader_charges_e": {"W49": 0.32, "W50": 0.23, "W51": 0.06, "W52": 0.14, "W53": 0.24, "W54": 0.29, "W56": 0.06, "C65": -0.32, "C66": -0.31, "C67": -0.29, "C68": -0.21, "C69": -0.29, "H72": -0.5}, "work_function_eV": 4.14, "d_band_centres_from_the_fermi_level_eV": {"W49": -0.41, "W50": -0.4, "W51": -0.35, "W52": -0.42, "W53": -0.39, "W54": -0.45, "W56": -0.38}, "dipole_e_Å": 0.59}, {"state": "the path's start", "is": "a minimum", "energy_eV": 0.24, "lengths_Å": {"H72–C66": 2.5, "H72–W51": 4.9, "H72–W52": 3.77, "H72–W56": 2.01, "C65–W50": 3.65, "C65–W54": 2.29, "C66–W53": 2.15, "C66–W54": 3.42, "C67–W49": 2.42, "C67–W53": 2.67, "C68–W49": 2.12, "C69–W49": 2.45, "C69–W50": 2.49}, "other_bonds_since_the_reactants": "W53–C65, W53–H72, W54–C69 and W57–H72 formed"}, {"state": "the saddle", "is": "a saddle", "energy_eV": 0.95, "lengths_Å": {"H72–C66": 1.46, "H72–W51": 4.71, "H72–W52": 3.22, "H72–W56": 2.36, "C65–W50": 3.65, "C65–W54": 2.32, "C66–W53": 2.27, "C66–W54": 3.55, "C67–W49": 2.35, "C67–W53": 2.87, "C68–W49": 2.14, "C69–W49": 2.4, "C69–W50": 2.51}, "angles_deg": {"W51–H72–C66": 118, "W52–H72–C66": 92, "W56–H72–C66": 149, "W53–C66–H72": 53, "W54–C66–H72": 100}, "imaginary_wavenumber_per_cm": 925, "stiff_vibrations_per_cm": [1823, 2982, 3035, 3079, 3089, 3163], "bonded_neighbours_Å": {"W49": "C68 2.14, C67 2.35, C69 2.40, 10 W at 2.67 to 3.26", "W50": "C69 2.51, 10 W at 2.69 to 3.18", "W51": "10 W at 2.68 to 3.16", "W52": "10 W at 2.68 to 3.23", "W53": "H72 1.81, C66 2.27, C65 2.41, 10 W at 2.71 to 3.23", "W54": "C65 2.32, C69 2.60, 10 W at 2.68 to 3.26", "W56": "10 W at 2.68 to 3.18", "C65": "H70 1.09, C66 1.50, C69 1.54, W54 2.32, W53 2.41", "C66": "H71 1.09, C65 1.50, C67 1.50, W53 2.27", "C67": "H73 1.09, C68 1.46, C66 1.50, W49 2.35", "C68": "H74 1.08, C67 1.46, C69 1.49, W49 2.14", "C69": "H75 1.10, C68 1.49, C65 1.54, W49 2.40, W50 2.51, W54 2.60", "H72": "W53 1.81"}, "bader_charges_e": {"W49": 0.38, "W50": 0.11, "W51": -0.06, "W52": 0.04, "W53": 0.36, "W54": 0.21, "W56": 0.01, "C65": -0.37, "C66": -0.15, "C67": -0.29, "C68": -0.22, "C69": -0.4, "H72": -0.16}, "work_function_eV": 4.07, "dipole_e_Å": 0.63}, {"state": "the path's end", "is": "a minimum", "energy_eV": 0.8, "lengths_Å": {"H72–C66": 1.17, "H72–W51": 5.15, "H72–W52": 3.54, "H72–W56": 2.9, "C65–W50": 3.57, "C65–W54": 2.29, "C66–W53": 2.4, "C66–W54": 3.57, "C67–W49": 2.34, "C67–W53": 2.89, "C68–W49": 2.14, "C69–W49": 2.38, "C69–W50": 2.49}, "stiff_vibrations_per_cm": [1646, 2218, 2961, 3000, 3015, 3058, 3160], "bonded_neighbours_Å": {"W49": "C68 2.14, C67 2.34, C69 2.38, 10 W at 2.68 to 3.26", "W50": "C69 2.49, 10 W at 2.69 to 3.17", "W51": "10 W at 2.68 to 3.16", "W52": "C67 2.67, 10 W at 2.69 to 3.22", "W53": "H72 1.99, C66 2.40, C65 2.47, 10 W at 2.70 to 3.22", "W54": "C65 2.29, C69 2.66, 10 W at 2.69 to 3.26", "W56": "10 W at 2.66 to 3.18", "C65": "H70 1.09, C66 1.53, C69 1.53, W54 2.29, W53 2.47", "C66": "H71 1.10, H72 1.17, C67 1.52, C65 1.53, W53 2.40", "C67": "H73 1.10, C68 1.46, C66 1.52, W49 2.34, W52 2.67", "C68": "H74 1.08, C67 1.46, C69 1.48, W49 2.14", "C69": "H75 1.10, C68 1.48, C65 1.53, W49 2.38, W50 2.49, W54 2.66", "H72": "C66 1.17, W53 1.99"}, "bader_charges_e": {"W49": 0.39, "W50": 0.11, "W51": -0.07, "W52": 0.04, "W53": 0.26, "W54": 0.23, "W56": -0.06, "C65": -0.39, "C66": -0.07, "C67": -0.31, "C68": -0.23, "C69": -0.39, "H72": -0.06}, "work_function_eV": 4.04, "dipole_e_Å": 0.65, "other_bonds_since_the_reactants": "W52–C67, W53–C65, W53–H72 and W54–C69 formed"}, {"state": "the surface after the step", "is": "a minimum", "bonded_neighbours_Å": {"W49": "10 W at 2.68 to 3.16", "W50": "10 W at 2.68 to 3.16", "W51": "10 W at 2.68 to 3.16", "W52": "10 W at 2.68 to 3.16", "W53": "10 W at 2.68 to 3.16", "W54": "10 W at 2.68 to 3.16", "W56": "10 W at 2.68 to 3.16"}, "bader_charges_e": {"W49": -0.06, "W50": -0.06, "W51": -0.06, "W52": -0.06, "W53": -0.06, "W54": -0.06, "W56": -0.06}, "work_function_eV": 4.99, "dipole_e_Å": 0.06}, {"state": "the leaving gas", "is": "a molecule of C₅H₆", "lengths_Å": {"H72–C66": 1.1}, "bonded_neighbours_Å": {"C65": "H70 1.08, C69 1.35, C66 1.50", "C66": "H71 1.10, H72 1.10, C67 1.50, C65 1.50", "C67": "H73 1.08, C68 1.35, C66 1.50", "C68": "H74 1.08, C67 1.35, C69 1.46", "C69": "H75 1.08, C65 1.35, C68 1.46", "H72": "C66 1.10"}, "bader_charges_e": {"C65": -0.05, "C66": 0.02, "C67": -0.05, "C68": -0.04, "C69": -0.04, "H72": 0.03}, "homo_lumo_gap_eV": {"r²SCAN+rVV10": 4.15}}]}, "structures": {"about": "Positions in Å of the reacting groups and the atoms that hold them, with the vacuum along +z. The slab is periodic in its plane, so two bonded atoms may be printed a cell apart. The minima and saddles are r²SCAN+rVV10's.", "the path's start": "W49 3.58 5.12 12.69; W50 2.74 7.75 12.66; W51 1.84 10.32 12.64; W52 4.57 2.57 12.65; W53 6.41 5.18 12.86; W54 5.47 7.74 12.67; W56 7.32 2.54 12.64; W57 9.16 5.18 12.65; C65 5.57 6.63 14.67; C66 5.90 5.22 14.95; C67 4.67 4.44 14.75; C68 3.52 5.34 14.81; C69 4.04 6.70 14.50; H70 6.10 7.38 15.25; H71 6.63 4.95 15.70; H72 7.81 4.18 13.70; H73 4.61 3.42 15.12; H74 2.66 5.17 15.44; H75 3.49 7.52 15.00", "the saddle": "W49 3.57 5.09 12.70; W50 2.74 7.74 12.66; W51 1.84 10.32 12.65; W52 4.55 2.56 12.66; W53 6.44 5.19 12.77; W54 5.49 7.73 12.67; W56 7.32 2.57 12.64; W57 9.14 5.18 12.63; C65 5.55 6.46 14.61; C66 5.81 5.03 14.95; C67 4.51 4.31 14.72; C68 3.43 5.29 14.83; C69 4.02 6.61 14.50; H70 6.11 7.17 15.23; H71 6.35 4.84 15.88; H72 6.81 4.21 14.25; H73 4.38 3.31 15.14; H74 2.55 5.18 15.46; H75 3.54 7.47 15.00", "the path's end": "W49 3.57 5.10 12.70; W50 2.73 7.74 12.66; W51 1.84 10.32 12.65; W52 4.57 2.57 12.68; W53 6.44 5.19 12.75; W54 5.50 7.73 12.67; W56 7.32 2.56 12.62; W57 9.13 5.18 12.63; C65 5.47 6.51 14.61; C66 5.76 5.08 15.05; C67 4.49 4.31 14.70; C68 3.38 5.26 14.83; C69 3.94 6.60 14.51; H70 5.98 7.25 15.23; H71 6.04 5.03 16.11; H72 6.73 4.59 14.62; H73 4.38 3.31 15.12; H74 2.50 5.13 15.44; H75 3.43 7.45 14.97"}, "run_times": ["search for the lowest product with the learned potential PET-MAD and D3(BJ), 2 runs (75 atoms): 101 to 341 s each on 16 vCPUs (AMD EPYC).", "first guesses at the step's saddles with the learned potential PET-MAD and D3(BJ), 2 runs (75 atoms): 213 to 268 s each on 16 vCPUs (AMD EPYC, Intel Xeon).", "relaxations with a learned potential, and not DFT, 2 runs (64 to 75 atoms): 8 to 28 s each on one shared H100.", "checks of the proposed structures with the learned potential PET-MAD and D3(BJ), 3 runs (75 atoms): 13 to 126 s each on 8 vCPUs (AMD EPYC, Intel Xeon).", "r²SCAN+rVV10 relaxation in our DFT code, with the learned potential PET-MAD choosing the steps, 9 runs (64 to 75 atoms): 97 to 272 s each on 16 vCPUs (AMD EPYC, Intel Xeon).", "r²SCAN+rVV10 single point in our DFT code, with a search for lower electronic states, 12 runs (64 to 75 atoms): 430 to 1,513 s each on 16 vCPUs (AMD EPYC, AMD EPYC 9R45, Intel Xeon, Intel Xeon 6975P-C).", "r²SCAN+rVV10 relaxation of a molecule in our DFT code, with the learned potential PET-MAD choosing the steps, 3 runs (11 atoms): 28 to 86 s each on 8 vCPUs (AMD EPYC, Intel Xeon).", "r²SCAN+rVV10 single point of a molecule in our DFT code, with a search for lower electronic states, 3 runs (11 atoms): 58 to 132 s each on 8 vCPUs (AMD EPYC, Intel Xeon).", "search for the step's paths with the learned potential PET-MAD and D3(BJ) (75 atoms): 2,365 s on 16 vCPUs (AMD EPYC).", "searches for saddles and their ends with a learned potential, and not DFT, 3 runs (75 atoms): 4 to 207 s each on one shared H100.", "turning groups about their bonds, with no energies: 2 s on 4 vCPUs (Intel Xeon).", "r²SCAN+rVV10 search for saddles and their ends in our DFT code, with the learned potential PET-MAD choosing the steps (75 atoms): 3,441 s on 16 vCPUs (Intel Xeon).", "rev-vdW-DF2 single point of a molecule in our DFT code, with a search for lower electronic states (11 atoms): 25 s on 8 vCPUs (AMD EPYC).", "RPBE single point of a molecule in our DFT code, with a search for lower electronic states (11 atoms): 15 s on 8 vCPUs (AMD EPYC).", "rev-vdW-DF2 single point in our DFT code, with a search for lower electronic states (75 atoms): 256 s on 16 vCPUs (AMD EPYC).", "RPBE single point in our DFT code, with a search for lower electronic states (75 atoms): 348 s on 16 vCPUs (Intel Xeon).", "rev-vdW-DF2 single points on 3 structures in our DFT code, with a search for lower electronic states (75 atoms): 856 s on 16 vCPUs (AMD EPYC).", "RPBE single points on 3 structures in our DFT code, with a search for lower electronic states (75 atoms): 967 s on 16 vCPUs (Intel Xeon).", "r²SCAN+rVV10 force constants by finite differences in our DFT code, 4 runs (64 to 75 atoms): 1,270 to 5,924 s each on 16 vCPUs (AMD EPYC, Intel Xeon).", "r²SCAN+rVV10 force constants by finite differences in our DFT code (11 atoms): 232 s on 8 vCPUs (AMD EPYC)."]}